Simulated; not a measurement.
{"material": "amorphous Ho₀.₇Si₀.₃O₁.₆₅ on 4H-SiC", "family": "amorphous insulators on GaN and silicon carbide", "design": {"channel": "4H-SiC", "host": "Ho", "guest": "Si", "share": 0.3, "nitrogen": 0}, "what": "one periodic stack of amorphous Ho₀.₇Si₀.₃O₁.₆₅ and 4H-SiC(0001), with two interfaces", "formula": "Ho26C120H24O73Si131", "method": "Quenched from the melt with the learned potential PET-MAD, and partly relaxed in r²SCAN (our DFT code) with the channel's inner planes held. The barriers use this stack's line-up, HSE06 edges for the channel, and dielectric-dependent PBE0 edges for the vibrating glass. The channel is two mirrored halves, whose backs are capped with hydrogen and face each other across a gap.", "check_against_measurements": {"summary": "Barriers for holes were compared with 18 photoemission values from three groups, mostly of simple oxides on GaN. A change of insulator within one group's values was 0.63 eV off, against 1.03 eV for predicting no change, but among the metal oxides alone it was hardly better than predicting no change. Barriers for electrons failed the same check (1.6 eV off, no better than no change), and oxynitrides, the interface's own dipole and the other properties are unchecked.", "properties": {"barrier for holes": {"bar": "missed, with an error in a change of 0.63 eV, where 0.5 was allowed and predicting no change gives 1.03", "least_change_taken_as_resolved": "0.65 eV"}}, "failed": {"barrier for electrons": "an error in a change of 1.63 eV, against a bar of 0.50 and 1.60 for predicting no change"}}, "known_limit": "Against 12 measured cases on GaN and SiC, ten of this method's conduction edges were within about 0.8 eV, as often high as low. MgO's was about 3 eV too low, and that of an oxide of Al and Ti 1.5 eV too high. So a change in the barrier for electrons between insulators was no better than predicting none. Where our DFT code holds a lanthanide's 4f shell in the core, it uses pslibrary's PAW files with an added f projector. That projector was set by agreement with VASP, so a repeat in VASP isn't wholly independent.", "caveats": ["The learned potential treated Ho as Y. DFT has Ho with its 4f shell in the core, so the edges leave out any 4f levels.", "By our own rule, a cell is partly crystallised if its cations' strongest Bragg peak is over half a perfect crystal's. Glassy ones have 0.15 to 0.4 of it, and some lie between.", "The hybrid's gaps of these glasses can miss those of real films by about 2 eV either way. Silica's is 9.9 eV against a measured 8.9 (Afanas'ev and Stesmans, 2000), and MgO's barriers on GaN are 2.3 eV for holes and 0.1 for electrons, against a measured 1.2 and 2.8 (Supardan and colleagues, 2019)."], "quench_ps": 13.8, "partly_crystallised": false, "strongest_bragg_peak_of_the_cations": 0.242, "barriers_ev": {"electrons": 0.507, "holes": 2.723}, "r2scan_gap_at_one_k_point_ev": 2.514, "largest_force_left_ev_angstrom": 0.119, "structure_from_learned_potential": {"lattice_angstrom": [[9.228, 5.328, 0.0], [-9.228, 5.328, 0.0], [0.0, 0.0, 44.302]], "sites_fractional": [["Si", 0.0046, 0.5044, 0.6196], ["Si", 0.175, 0.8371, 0.6192], ["Si", 0.0073, 0.0038, 0.6179], ["Si", 0.1662, 0.3301, 0.6173], ["Si", 0.3343, 0.6666, 0.6209], ["Si", 0.3339, 0.1731, 0.6188], ["Si", 0.5062, 0.5076, 0.6169], ["Si", 0.6679, 0.8378, 0.6181], ["Si", 0.5046, 0.0065, 0.6191], ["Si", 0.6663, 0.338, 0.621], ["Si", 0.8319, 0.6709, 0.6184], ["Si", 0.8348, 0.1763, 0.6208], ["C", 0.1705, 0.6694, 0.6049], ["C", 0.3367, 0.0062, 0.6049], ["C", 0.1687, 0.1678, 0.6027], ["C", 0.3347, 0.5009, 0.6049], ["C", 0.5005, 0.8354, 0.6053], ["C", 0.5023, 0.3375, 0.6049], ["C", 0.6701, 0.6736, 0.603], ["C", 0.8367, 0.0063, 0.6063], ["C", 0.6696, 0.1739, 0.605], ["C", 0.8344, 0.5037, 0.6061], ["C", 0.0028, 0.8337, 0.6052], ["C", 0.0018, 0.3368, 0.6047], ["Si", 0.1675, 0.667, 0.5622], ["Si", 0.3338, 0.0011, 0.5622], ["Si", 0.1671, 0.1667, 0.561], ["Si", 0.3333, 0.5003, 0.562], ["Si", 0.4996, 0.8333, 0.5623], ["Si", 0.5004, 0.3334, 0.562], ["Si", 0.6673, 0.668, 0.561], ["Si", 0.8337, 0.0016, 0.5624], ["Si", 0.6674, 0.1684, 0.5624], ["Si", 0.8334, 0.5003, 0.5625], ["Si", 0.0005, 0.8329, 0.562], ["Si", 0.9998, 0.3337, 0.5621], ["C", 0.1667, 0.5, 0.5477], ["C", 0.3333, 0.8333, 0.5477], ["C", 0.1667, 1.0, 0.5477], ["C", 0.3333, 0.3333, 0.5477], ["C", 0.5, 0.6667, 0.5477], ["C", 0.5, 0.1667, 0.5477], ["C", 0.6667, 0.5, 0.5477], ["C", 0.8333, 0.8333, 0.5477], ["C", 0.6667, 1.0, 0.5477], ["C", 0.8333, 0.3333, 0.5477], ["C", 0.0, 0.6667, 0.5477], ["C", 0.0, 0.1667, 0.5477], ["Si", 0.1667, 0.5, 0.5049], ["Si", 0.3333, 0.8333, 0.5049], ["Si", 0.1667, 1.0, 0.5049], ["Si", 0.3333, 0.3333, 0.5049], ["Si", 0.5, 0.6667, 0.5049], ["Si", 0.5, 0.1667, 0.5049], ["Si", 0.6667, 0.5, 0.5049], ["Si", 0.8333, 0.8333, 0.5049], ["Si", 0.6667, 1.0, 0.5049], ["Si", 0.8333, 0.3333, 0.5049], ["Si", 0.0, 0.6667, 0.5049], ["Si", 0.0, 0.1667, 0.5049], ["C", 0.1667, 0.6667, 0.4907], ["C", 0.3333, 0.0, 0.4907], ["C", 0.1667, 0.1667, 0.4907], ["C", 0.3333, 0.5, 0.4907], ["C", 0.5, 0.8333, 0.4907], ["C", 0.5, 0.3333, 0.4907], ["C", 0.6667, 0.6667, 0.4907], ["C", 0.8333, 0.0, 0.4907], ["C", 0.6667, 0.1667, 0.4907], ["C", 0.8333, 0.5, 0.4907], ["C", 0.0, 0.8333, 0.4907], ["C", 0.0, 0.3333, 0.4907], ["Si", 0.1667, 0.6667, 0.4481], ["Si", 0.3333, 0.0, 0.4481], ["Si", 0.1667, 0.1667, 0.4481], ["Si", 0.3333, 0.5, 0.4481], ["Si", 0.5, 0.8333, 0.4481], ["Si", 0.5, 0.3333, 0.4481], ["Si", 0.6667, 0.6667, 0.4481], ["Si", 0.8333, 0.0, 0.4481], ["Si", 0.6667, 0.1667, 0.4481], ["Si", 0.8333, 0.5, 0.4481], ["Si", 0.0, 0.8333, 0.4481], ["Si", 0.0, 0.3333, 0.4481], ["C", 1.0, 0.5, 0.434], ["C", 0.1667, 0.8333, 0.434], ["C", 0.0, 0.0, 0.434], ["C", 0.1667, 0.3333, 0.434], ["C", 0.3333, 0.6667, 0.434], ["C", 0.3333, 0.1667, 0.434], ["C", 0.5, 0.5, 0.434], ["C", 0.6667, 0.8333, 0.434], ["C", 0.5, 1.0, 0.434], ["C", 0.6667, 0.3333, 0.434], ["C", 0.8333, 0.6667, 0.434], ["C", 0.8333, 0.1667, 0.434], ["Si", 1.0, 0.5, 0.3912], ["Si", 0.1667, 0.8333, 0.3912], ["Si", 0.0, 0.0, 0.3912], ["Si", 0.1667, 0.3333, 0.3912], ["Si", 0.3333, 0.6667, 0.3912], ["Si", 0.3333, 0.1667, 0.3912], ["Si", 0.5, 0.5, 0.3912], ["Si", 0.6667, 0.8333, 0.3912], ["Si", 0.5, 1.0, 0.3912], ["Si", 0.6667, 0.3333, 0.3912], ["Si", 0.8333, 0.6667, 0.3912], ["Si", 0.8333, 0.1667, 0.3912], ["C", 0.1667, 0.6667, 0.377], ["C", 0.3333, 0.0, 0.377], ["C", 0.1667, 0.1667, 0.377], ["C", 0.3333, 0.5, 0.377], ["C", 0.5, 0.8333, 0.377], ["C", 0.5, 0.3333, 0.377], ["C", 0.6667, 0.6667, 0.377], ["C", 0.8333, 0.0, 0.377], ["C", 0.6667, 0.1667, 0.377], ["C", 0.8333, 0.5, 0.377], ["C", 0.0, 0.8333, 0.377], ["C", 0.0, 0.3333, 0.377], ["H", 0.1667, 0.6667, 0.3528], ["H", 0.3333, 0.0, 0.3528], ["H", 0.1667, 0.1667, 0.3528], ["H", 0.3333, 0.5, 0.3528], ["H", 0.5, 0.8333, 0.3528], ["H", 0.5, 0.3333, 0.3528], ["H", 0.6667, 0.6667, 0.3528], ["H", 0.8333, 0.0, 0.3528], ["H", 0.6667, 0.1667, 0.3528], ["H", 0.8333, 0.5, 0.3528], ["H", 0.0, 0.8333, 0.3528], ["H", 0.0, 0.3333, 0.3528], ["Si", 0.999, 0.4985, 0.9992], ["Si", 0.1642, 0.832, 0.9994], ["Si", 0.9992, 0.9997, 0.9997], ["Si", 0.1645, 0.3335, 0.9991], ["Si", 0.331, 0.6674, 0.0007], ["Si", 0.3295, 0.1623, 0.0026], ["Si", 0.499, 0.504, 0.0002], ["Si", 0.6645, 0.8351, 0.0002], ["Si", 0.4984, 0.9986, 0.9998], ["Si", 0.6684, 0.3329, 0.9995], ["Si", 0.8318, 0.6667, 0.9977], ["Si", 0.8331, 0.1677, 0.9999], ["C", 0.1638, 0.666, 0.014], ["C", 0.3317, 0.9964, 0.0147], ["C", 0.1642, 0.1673, 0.0143], ["C", 0.3311, 0.4995, 0.014], ["C", 0.4982, 0.8335, 0.0146], ["C", 0.5001, 0.3346, 0.0132], ["C", 0.6665, 0.668, 0.0136], ["C", 0.833, 0.0006, 0.0139], ["C", 0.6651, 0.1658, 0.0138], ["C", 0.8328, 0.5004, 0.0132], ["C", 0.9983, 0.8327, 0.0134], ["C", 0.9996, 0.3335, 0.014], ["Si", 0.1658, 0.6665, 0.0566], ["Si", 0.333, 0.9987, 0.0571], ["Si", 0.1656, 0.1669, 0.0569], ["Si", 0.3327, 0.4997, 0.0568], ["Si", 0.4998, 0.8336, 0.0569], ["Si", 0.5006, 0.3341, 0.0566], ["Si", 0.667, 0.667, 0.0565], ["Si", 0.8334, 0.0001, 0.0566], ["Si", 0.6664, 0.1665, 0.0567], ["Si", 0.8334, 0.5003, 0.0562], ["Si", 0.9995, 0.8329, 0.0563], ["Si", 0.0001, 0.3335, 0.0566], ["C", 0.1667, 0.5, 0.0709], ["C", 0.3333, 0.8333, 0.0709], ["C", 0.1667, 1.0, 0.0709], ["C", 0.3333, 0.3333, 0.0709], ["C", 0.5, 0.6667, 0.0709], ["C", 0.5, 0.1667, 0.0709], ["C", 0.6667, 0.5, 0.0709], ["C", 0.8333, 0.8333, 0.0709], ["C", 0.6667, 1.0, 0.0709], ["C", 0.8333, 0.3333, 0.0709], ["C", 0.0, 0.6667, 0.0709], ["C", 0.0, 0.1667, 0.0709], ["Si", 0.1667, 0.5, 0.1137], ["Si", 0.3333, 0.8333, 0.1137], ["Si", 0.1667, 1.0, 0.1137], ["Si", 0.3333, 0.3333, 0.1137], ["Si", 0.5, 0.6667, 0.1137], ["Si", 0.5, 0.1667, 0.1137], ["Si", 0.6667, 0.5, 0.1137], ["Si", 0.8333, 0.8333, 0.1137], ["Si", 0.6667, 1.0, 0.1137], ["Si", 0.8333, 0.3333, 0.1137], ["Si", 0.0, 0.6667, 0.1137], ["Si", 0.0, 0.1667, 0.1137], ["C", 0.1667, 0.6667, 0.1279], ["C", 0.3333, 0.0, 0.1279], ["C", 0.1667, 0.1667, 0.1279], ["C", 0.3333, 0.5, 0.1279], ["C", 0.5, 0.8333, 0.1279], ["C", 0.5, 0.3333, 0.1279], ["C", 0.6667, 0.6667, 0.1279], ["C", 0.8333, 0.0, 0.1279], ["C", 0.6667, 0.1667, 0.1279], ["C", 0.8333, 0.5, 0.1279], ["C", 0.0, 0.8333, 0.1279], ["C", 0.0, 0.3333, 0.1279], ["Si", 0.1667, 0.6667, 0.1705], ["Si", 0.3333, 0.0, 0.1705], ["Si", 0.1667, 0.1667, 0.1705], ["Si", 0.3333, 0.5, 0.1705], ["Si", 0.5, 0.8333, 0.1705], ["Si", 0.5, 0.3333, 0.1705], ["Si", 0.6667, 0.6667, 0.1705], ["Si", 0.8333, 0.0, 0.1705], ["Si", 0.6667, 0.1667, 0.1705], ["Si", 0.8333, 0.5, 0.1705], ["Si", 0.0, 0.8333, 0.1705], ["Si", 0.0, 0.3333, 0.1705], ["C", 1.0, 0.5, 0.1846], ["C", 0.1667, 0.8333, 0.1846], ["C", 0.0, 0.0, 0.1846], ["C", 0.1667, 0.3333, 0.1846], ["C", 0.3333, 0.6667, 0.1846], ["C", 0.3333, 0.1667, 0.1846], ["C", 0.5, 0.5, 0.1846], ["C", 0.6667, 0.8333, 0.1846], ["C", 0.5, 1.0, 0.1846], ["C", 0.6667, 0.3333, 0.1846], ["C", 0.8333, 0.6667, 0.1846], ["C", 0.8333, 0.1667, 0.1846], ["Si", 1.0, 0.5, 0.2273], ["Si", 0.1667, 0.8333, 0.2273], ["Si", 0.0, 0.0, 0.2273], ["Si", 0.1667, 0.3333, 0.2273], ["Si", 0.3333, 0.6667, 0.2273], ["Si", 0.3333, 0.1667, 0.2273], ["Si", 0.5, 0.5, 0.2273], ["Si", 0.6667, 0.8333, 0.2273], ["Si", 0.5, 1.0, 0.2273], ["Si", 0.6667, 0.3333, 0.2273], ["Si", 0.8333, 0.6667, 0.2273], ["Si", 0.8333, 0.1667, 0.2273], ["C", 0.1667, 0.6667, 0.2416], ["C", 0.3333, 0.0, 0.2416], ["C", 0.1667, 0.1667, 0.2416], ["C", 0.3333, 0.5, 0.2416], ["C", 0.5, 0.8333, 0.2416], ["C", 0.5, 0.3333, 0.2416], ["C", 0.6667, 0.6667, 0.2416], ["C", 0.8333, 0.0, 0.2416], ["C", 0.6667, 0.1667, 0.2416], ["C", 0.8333, 0.5, 0.2416], ["C", 0.0, 0.8333, 0.2416], ["C", 0.0, 0.3333, 0.2416], ["H", 0.1667, 0.6667, 0.2657], ["H", 0.3333, 0.0, 0.2657], ["H", 0.1667, 0.1667, 0.2657], ["H", 0.3333, 0.5, 0.2657], ["H", 0.5, 0.8333, 0.2657], ["H", 0.5, 0.3333, 0.2657], ["H", 0.6667, 0.6667, 0.2657], ["H", 0.8333, 0.0, 0.2657], ["H", 0.6667, 0.1667, 0.2657], ["H", 0.8333, 0.5, 0.2657], ["H", 0.0, 0.8333, 0.2657], ["H", 0.0, 0.3333, 0.2657], ["O", 0.2493, 0.5003, 0.9111], ["O", 0.8028, 0.8132, 0.7031], ["Ho", 0.8421, 0.3915, 0.6906], ["O", 0.2595, 0.255, 0.9157], ["Si", 0.1544, 0.6391, 0.7374], ["O", 0.6121, 0.3846, 0.8994], ["O", 0.4967, 0.9959, 0.9625], ["O", 0.4874, 0.178, 0.7165], ["O", 0.277, 0.3065, 0.7024], ["O", 0.1602, 0.2304, 0.8496], ["Si", 0.7066, 0.2402, 0.7973], ["Ho", 0.7823, 0.0316, 0.6941], ["O", 0.8295, 0.5939, 0.7168], ["O", 0.6619, 0.0811, 0.9113], ["Ho", 0.2897, 0.4648, 0.8525], ["O", 0.0485, 0.5121, 0.7144], ["O", 0.6178, 0.1055, 0.8231], ["Si", 0.9064, 0.2104, 0.7535], ["O", 0.5392, 0.5348, 0.6535], ["Ho", 0.2985, 0.2077, 0.8144], ["O", 0.0025, 0.0019, 0.9625], ["O", 0.4092, 0.8293, 0.9116], ["Ho", 0.1135, 0.1177, 0.7401], ["O", 0.4928, 0.8432, 0.8459], ["O", 0.1828, 0.0363, 0.7002], ["O", 0.3245, 0.1922, 0.656], ["Ho", 0.4898, 0.6726, 0.9317], ["O", 0.3129, 0.0615, 0.8507], ["O", 0.7149, 0.7158, 0.8192], ["Ho", 0.6685, 0.7941, 0.8597], ["O", 0.8425, 0.222, 0.7873], ["Ho", 0.1479, 0.8489, 0.7836], ["Ho", 0.6119, 0.5124, 0.7961], ["O", 0.3878, 0.4429, 0.8112], ["Ho", 0.9475, 0.2257, 0.859], ["O", 0.0007, 0.4939, 0.9621], ["O", 0.1635, 0.8319, 0.9619], ["Si", 0.6036, 0.4825, 0.872], ["Ho", 0.4789, 0.3208, 0.9397], ["O", 0.5128, 0.0119, 0.6552], ["Si", 0.4987, 0.994, 0.9261], ["O", 0.0069, 0.4996, 0.6564], ["Ho", 0.2111, 0.4783, 0.6894], ["O", 0.7692, 0.6163, 0.8687], ["O", 0.4958, 0.5087, 0.9625], ["Ho", 0.1647, 0.6646, 0.9309], ["O", 0.948, 0.5466, 0.9048], ["O", 0.6606, 0.3497, 0.6584], ["O", 0.9706, 0.8447, 0.7497], ["Ho", 0.1788, 0.0107, 0.9301], ["O", 0.0752, 0.0103, 0.8032], ["O", 0.2996, 0.6225, 0.7338], ["O", 0.3107, 0.1149, 0.7666], ["Si", 0.4737, 0.2132, 0.7514], ["Ho", 0.8348, 0.0032, 0.9325], ["Ho", 0.8771, 0.7105, 0.9144], ["O", 0.8609, 0.0368, 0.7503], ["O", 0.6581, 0.8404, 0.9634], ["Ho", 0.8335, 0.3332, 0.9285], ["O", 0.83, 0.6668, 0.9611], ["O", 0.8287, 0.189, 0.6577], ["O", 0.5581, 0.6103, 0.7034], ["Si", 0.1618, 0.1606, 0.677], ["O", 0.1587, 0.3032, 0.6541], ["O", 0.542, 0.3654, 0.8445], ["Ho", 0.3862, 0.959, 0.694], ["O", 0.0789, 0.2933, 0.756], ["Si", 0.8177, 0.7227, 0.7334], ["O", 0.6688, 0.3289, 0.962], ["Ho", 0.0286, 0.815, 0.6877], ["O", 0.8349, 0.1723, 0.9631], ["O", 0.8147, 0.6833, 0.6566], ["O", 0.3533, 0.8933, 0.8059], ["Si", 0.5146, 0.9259, 0.8127], ["Ho", 0.5617, 0.1865, 0.8695], ["O", 0.3301, 0.6693, 0.9641], ["O", 0.7572, 0.4022, 0.8089], ["O", 0.6713, 0.8273, 0.6563], ["Ho", 0.5257, 0.7481, 0.7406], ["O", 0.0001, 0.2491, 0.9103], ["Ho", 0.2754, 0.8444, 0.859], ["O", 0.4248, 0.0875, 0.9129], ["O", 0.8553, 0.9965, 0.8438], ["O", 0.0182, 0.1412, 0.6982], ["O", 0.3232, 0.149, 0.9663], ["O", 0.098, 0.6368, 0.771], ["Si", 0.168, 0.3341, 0.925], ["O", 0.5949, 0.8809, 0.7881], ["O", 0.6988, 0.6957, 0.7595], ["O", 0.0905, 0.468, 0.849], ["Ho", 0.0577, 0.9698, 0.8547], ["O", 0.7014, 0.79, 0.908], ["O", 0.1888, 0.8404, 0.656], ["Si", 0.6692, 0.6887, 0.6743], ["O", 0.8223, 0.2318, 0.7251], ["O", 0.5576, 0.919, 0.7137], ["Ho", 0.8324, 0.9103, 0.7921], ["O", 0.5828, 0.1835, 0.7719], ["O", 0.1622, 0.3354, 0.9618], ["Ho", 0.4953, 0.3707, 0.692], ["O", 0.9827, 0.9546, 0.9014], ["O", 0.0372, 0.0109, 0.6543], ["O", 0.5214, 0.382, 0.7535], ["O", 0.5011, 0.5532, 0.8783], ["O", 0.7971, 0.3005, 0.8692], ["O", 0.1936, 0.798, 0.7228], ["Ho", 0.923, 0.5285, 0.8511], ["O", 0.071, 0.7679, 0.8348], ["O", 0.328, 0.6496, 0.6572], ["O", 0.1386, 0.8253, 0.8983]]}, "structure_after_r2scan": {"lattice_angstrom": [[9.228, 5.328, 0.0], [-9.228, 5.328, 0.0], [0.0, 0.0, 44.302]], "sites_fractional": [["Si", 0.0025, 0.5058, 0.6192], ["Si", 0.1752, 0.8358, 0.6186], ["Si", 0.0065, 0.0018, 0.6178], ["Si", 0.1658, 0.3291, 0.6183], ["Si", 0.3334, 0.6649, 0.6206], ["Si", 0.3332, 0.1703, 0.6187], ["Si", 0.5046, 0.5042, 0.6168], ["Si", 0.6666, 0.8349, 0.6181], ["Si", 0.5042, 0.0041, 0.619], ["Si", 0.6664, 0.3359, 0.621], ["Si", 0.8301, 0.6681, 0.6181], ["Si", 0.8345, 0.1742, 0.6207], ["C", 0.1702, 0.6684, 0.6045], ["C", 0.337, 0.005, 0.6047], ["C", 0.1679, 0.167, 0.6031], ["C", 0.3339, 0.4989, 0.6051], ["C", 0.5002, 0.8337, 0.6053], ["C", 0.5016, 0.3351, 0.605], ["C", 0.6682, 0.6712, 0.6031], ["C", 0.8359, 0.004, 0.6066], ["C", 0.6694, 0.1717, 0.6051], ["C", 0.8323, 0.5019, 0.6054], ["C", 0.0019, 0.832, 0.6052], ["C", 0.0019, 0.3366, 0.6054], ["Si", 0.1675, 0.6668, 0.5621], ["Si", 0.334, 0.001, 0.5621], ["Si", 0.1671, 0.1667, 0.5612], ["Si", 0.3329, 0.4997, 0.5621], ["Si", 0.4995, 0.833, 0.5623], ["Si", 0.5003, 0.333, 0.562], ["Si", 0.6669, 0.6675, 0.5611], ["Si", 0.8336, 0.0011, 0.5625], ["Si", 0.6673, 0.1681, 0.5624], ["Si", 0.8328, 0.5, 0.5623], ["Si", 0.0003, 0.8324, 0.562], ["Si", 0.0, 0.3338, 0.5624], ["C", 0.1667, 0.5, 0.5477], ["C", 0.3333, 0.8333, 0.5477], ["C", 0.1667, 1.0, 0.5477], ["C", 0.3333, 0.3333, 0.5477], ["C", 0.5, 0.6667, 0.5477], ["C", 0.5, 0.1667, 0.5477], ["C", 0.6667, 0.5, 0.5477], ["C", 0.8333, 0.8333, 0.5477], ["C", 0.6667, 1.0, 0.5477], ["C", 0.8333, 0.3333, 0.5477], ["C", 0.0, 0.6667, 0.5477], ["C", 0.0, 0.1667, 0.5477], ["Si", 0.1667, 0.5, 0.5049], ["Si", 0.3333, 0.8333, 0.5049], ["Si", 0.1667, 1.0, 0.5049], ["Si", 0.3333, 0.3333, 0.5049], ["Si", 0.5, 0.6667, 0.5049], ["Si", 0.5, 0.1667, 0.5049], ["Si", 0.6667, 0.5, 0.5049], ["Si", 0.8333, 0.8333, 0.5049], ["Si", 0.6667, 1.0, 0.5049], ["Si", 0.8333, 0.3333, 0.5049], ["Si", 0.0, 0.6667, 0.5049], ["Si", 0.0, 0.1667, 0.5049], ["C", 0.1667, 0.6667, 0.4907], ["C", 0.3333, 0.0, 0.4907], ["C", 0.1667, 0.1667, 0.4907], ["C", 0.3333, 0.5, 0.4907], ["C", 0.5, 0.8333, 0.4907], ["C", 0.5, 0.3333, 0.4907], ["C", 0.6667, 0.6667, 0.4907], ["C", 0.8333, 0.0, 0.4907], ["C", 0.6667, 0.1667, 0.4907], ["C", 0.8333, 0.5, 0.4907], ["C", 0.0, 0.8333, 0.4907], ["C", 0.0, 0.3333, 0.4907], ["Si", 0.1667, 0.6667, 0.4481], ["Si", 0.3333, 0.0, 0.4481], ["Si", 0.1667, 0.1667, 0.4481], ["Si", 0.3333, 0.5, 0.4481], ["Si", 0.5, 0.8333, 0.4481], ["Si", 0.5, 0.3333, 0.4481], ["Si", 0.6667, 0.6667, 0.4481], ["Si", 0.8333, 0.0, 0.4481], ["Si", 0.6667, 0.1667, 0.4481], ["Si", 0.8333, 0.5, 0.4481], ["Si", 0.0, 0.8333, 0.4481], ["Si", 0.0, 0.3333, 0.4481], ["C", 1.0, 0.5, 0.434], ["C", 0.1667, 0.8333, 0.434], ["C", 0.0, 0.0, 0.434], ["C", 0.1667, 0.3333, 0.434], ["C", 0.3333, 0.6667, 0.434], ["C", 0.3333, 0.1667, 0.434], ["C", 0.5, 0.5, 0.434], ["C", 0.6667, 0.8333, 0.434], ["C", 0.5, 1.0, 0.434], ["C", 0.6667, 0.3333, 0.434], ["C", 0.8333, 0.6667, 0.434], ["C", 0.8333, 0.1667, 0.434], ["Si", 1.0, 0.5, 0.3912], ["Si", 0.1667, 0.8333, 0.3912], ["Si", 0.0, 0.0, 0.3912], ["Si", 0.1667, 0.3333, 0.3912], ["Si", 0.3333, 0.6667, 0.3912], ["Si", 0.3333, 0.1667, 0.3912], ["Si", 0.5, 0.5, 0.3912], ["Si", 0.6667, 0.8333, 0.3912], ["Si", 0.5, 1.0, 0.3912], ["Si", 0.6667, 0.3333, 0.3912], ["Si", 0.8333, 0.6667, 0.3912], ["Si", 0.8333, 0.1667, 0.3912], ["C", 0.1667, 0.6667, 0.377], ["C", 0.3333, 0.0, 0.377], ["C", 0.1667, 0.1667, 0.377], ["C", 0.3333, 0.5, 0.377], ["C", 0.5, 0.8333, 0.377], ["C", 0.5, 0.3333, 0.377], ["C", 0.6667, 0.6667, 0.377], ["C", 0.8333, 0.0, 0.377], ["C", 0.6667, 0.1667, 0.377], ["C", 0.8333, 0.5, 0.377], ["C", 0.0, 0.8333, 0.377], ["C", 0.0, 0.3333, 0.377], ["H", 0.1667, 0.6667, 0.3528], ["H", 0.3333, 0.0, 0.3528], ["H", 0.1667, 0.1667, 0.3528], ["H", 0.3333, 0.5, 0.3528], ["H", 0.5, 0.8333, 0.3528], ["H", 0.5, 0.3333, 0.3528], ["H", 0.6667, 0.6667, 0.3528], ["H", 0.8333, 0.0, 0.3528], ["H", 0.6667, 0.1667, 0.3528], ["H", 0.8333, 0.5, 0.3528], ["H", 0.0, 0.8333, 0.3528], ["H", 0.0, 0.3333, 0.3528], ["Si", 0.9979, 0.4959, 0.9992], ["Si", 0.1638, 0.8304, 0.9992], ["Si", 0.9988, 0.998, 0.9995], ["Si", 0.164, 0.3312, 0.9995], ["Si", 0.3304, 0.6651, 0.0006], ["Si", 0.3284, 0.1601, 0.0023], ["Si", 0.4979, 0.501, 0.9999], ["Si", 0.6629, 0.832, 0.0], ["Si", 0.4975, 0.9965, 0.0001], ["Si", 0.6676, 0.3304, 0.9992], ["Si", 0.8316, 0.6649, 0.9972], ["Si", 0.8322, 0.165, 0.9996], ["C", 0.1631, 0.6641, 0.0137], ["C", 0.3312, 0.995, 0.0146], ["C", 0.1638, 0.1653, 0.0143], ["C", 0.3308, 0.4977, 0.0139], ["C", 0.4975, 0.8315, 0.0145], ["C", 0.4993, 0.3322, 0.0129], ["C", 0.6658, 0.6656, 0.0132], ["C", 0.8318, 0.998, 0.0136], ["C", 0.6647, 0.1639, 0.0137], ["C", 0.8321, 0.4986, 0.0129], ["C", 0.9978, 0.8309, 0.0131], ["C", 0.9987, 0.3312, 0.0139], ["Si", 0.1657, 0.6662, 0.0565], ["Si", 0.3327, 0.9983, 0.057], ["Si", 0.1655, 0.1664, 0.0569], ["Si", 0.3327, 0.4994, 0.0567], ["Si", 0.4996, 0.8332, 0.0569], ["Si", 0.5004, 0.3336, 0.0565], ["Si", 0.6668, 0.6665, 0.0563], ["Si", 0.8331, 0.9996, 0.0565], ["Si", 0.6664, 0.1662, 0.0566], ["Si", 0.8332, 0.5, 0.0561], ["Si", 0.9993, 0.8325, 0.0562], ["Si", 0.9998, 0.333, 0.0566], ["C", 0.1667, 0.5, 0.0709], ["C", 0.3333, 0.8333, 0.0709], ["C", 0.1667, 1.0, 0.0709], ["C", 0.3333, 0.3333, 0.0709], ["C", 0.5, 0.6667, 0.0709], ["C", 0.5, 0.1667, 0.0709], ["C", 0.6667, 0.5, 0.0709], ["C", 0.8333, 0.8333, 0.0709], ["C", 0.6667, 1.0, 0.0709], ["C", 0.8333, 0.3333, 0.0709], ["C", 0.0, 0.6667, 0.0709], ["C", 0.0, 0.1667, 0.0709], ["Si", 0.1667, 0.5, 0.1137], ["Si", 0.3333, 0.8333, 0.1137], ["Si", 0.1667, 1.0, 0.1137], ["Si", 0.3333, 0.3333, 0.1137], ["Si", 0.5, 0.6667, 0.1137], ["Si", 0.5, 0.1667, 0.1137], ["Si", 0.6667, 0.5, 0.1137], ["Si", 0.8333, 0.8333, 0.1137], ["Si", 0.6667, 1.0, 0.1137], ["Si", 0.8333, 0.3333, 0.1137], ["Si", 0.0, 0.6667, 0.1137], ["Si", 0.0, 0.1667, 0.1137], ["C", 0.1667, 0.6667, 0.1279], ["C", 0.3333, 0.0, 0.1279], ["C", 0.1667, 0.1667, 0.1279], ["C", 0.3333, 0.5, 0.1279], ["C", 0.5, 0.8333, 0.1279], ["C", 0.5, 0.3333, 0.1279], ["C", 0.6667, 0.6667, 0.1279], ["C", 0.8333, 0.0, 0.1279], ["C", 0.6667, 0.1667, 0.1279], ["C", 0.8333, 0.5, 0.1279], ["C", 0.0, 0.8333, 0.1279], ["C", 0.0, 0.3333, 0.1279], ["Si", 0.1667, 0.6667, 0.1705], ["Si", 0.3333, 0.0, 0.1705], ["Si", 0.1667, 0.1667, 0.1705], ["Si", 0.3333, 0.5, 0.1705], ["Si", 0.5, 0.8333, 0.1705], ["Si", 0.5, 0.3333, 0.1705], ["Si", 0.6667, 0.6667, 0.1705], ["Si", 0.8333, 0.0, 0.1705], ["Si", 0.6667, 0.1667, 0.1705], ["Si", 0.8333, 0.5, 0.1705], ["Si", 0.0, 0.8333, 0.1705], ["Si", 0.0, 0.3333, 0.1705], ["C", 1.0, 0.5, 0.1846], ["C", 0.1667, 0.8333, 0.1846], ["C", 0.0, 0.0, 0.1846], ["C", 0.1667, 0.3333, 0.1846], ["C", 0.3333, 0.6667, 0.1846], ["C", 0.3333, 0.1667, 0.1846], ["C", 0.5, 0.5, 0.1846], ["C", 0.6667, 0.8333, 0.1846], ["C", 0.5, 1.0, 0.1846], ["C", 0.6667, 0.3333, 0.1846], ["C", 0.8333, 0.6667, 0.1846], ["C", 0.8333, 0.1667, 0.1846], ["Si", 1.0, 0.5, 0.2273], ["Si", 0.1667, 0.8333, 0.2273], ["Si", 0.0, 0.0, 0.2273], ["Si", 0.1667, 0.3333, 0.2273], ["Si", 0.3333, 0.6667, 0.2273], ["Si", 0.3333, 0.1667, 0.2273], ["Si", 0.5, 0.5, 0.2273], ["Si", 0.6667, 0.8333, 0.2273], ["Si", 0.5, 1.0, 0.2273], ["Si", 0.6667, 0.3333, 0.2273], ["Si", 0.8333, 0.6667, 0.2273], ["Si", 0.8333, 0.1667, 0.2273], ["C", 0.1667, 0.6667, 0.2416], ["C", 0.3333, 0.0, 0.2416], ["C", 0.1667, 0.1667, 0.2416], ["C", 0.3333, 0.5, 0.2416], ["C", 0.5, 0.8333, 0.2416], ["C", 0.5, 0.3333, 0.2416], ["C", 0.6667, 0.6667, 0.2416], ["C", 0.8333, 0.0, 0.2416], ["C", 0.6667, 0.1667, 0.2416], ["C", 0.8333, 0.5, 0.2416], ["C", 0.0, 0.8333, 0.2416], ["C", 0.0, 0.3333, 0.2416], ["H", 0.1667, 0.6667, 0.2657], ["H", 0.3333, 0.0, 0.2657], ["H", 0.1667, 0.1667, 0.2657], ["H", 0.3333, 0.5, 0.2657], ["H", 0.5, 0.8333, 0.2657], ["H", 0.5, 0.3333, 0.2657], ["H", 0.6667, 0.6667, 0.2657], ["H", 0.8333, 0.0, 0.2657], ["H", 0.6667, 0.1667, 0.2657], ["H", 0.8333, 0.5, 0.2657], ["H", 0.0, 0.8333, 0.2657], ["H", 0.0, 0.3333, 0.2657], ["O", 0.2471, 0.4963, 0.912], ["O", 0.7953, 0.798, 0.7036], ["Ho", 0.8518, 0.3805, 0.689], ["O", 0.2595, 0.2516, 0.9155], ["Si", 0.1553, 0.6239, 0.7357], ["O", 0.6109, 0.3745, 0.8993], ["O", 0.4937, 0.9912, 0.9629], ["O", 0.4846, 0.1631, 0.7168], ["O", 0.2795, 0.2918, 0.7029], ["O", 0.1541, 0.2037, 0.8493], ["Si", 0.7034, 0.235, 0.7984], ["Ho", 0.7813, 0.0236, 0.6929], ["O", 0.8328, 0.5837, 0.7161], ["O", 0.6573, 0.0717, 0.9119], ["Ho", 0.2837, 0.4349, 0.8507], ["O", 0.0647, 0.4901, 0.7126], ["O", 0.6155, 0.0984, 0.8238], ["Si", 0.8968, 0.1882, 0.7534], ["O", 0.5354, 0.5262, 0.6539], ["Ho", 0.2936, 0.1785, 0.8141], ["O", 0.0016, 0.9997, 0.9622], ["O", 0.4023, 0.8225, 0.912], ["Ho", 0.1021, 0.0923, 0.74], ["O", 0.4918, 0.8402, 0.847], ["O", 0.1775, 0.02, 0.6999], ["O", 0.3246, 0.186, 0.6562], ["Ho", 0.4859, 0.6662, 0.9318], ["O", 0.3109, 0.0446, 0.8516], ["O", 0.6965, 0.6912, 0.8185], ["Ho", 0.659, 0.7782, 0.859], ["O", 0.8278, 0.2073, 0.7856], ["Ho", 0.1411, 0.8251, 0.7849], ["Ho", 0.6044, 0.4901, 0.7948], ["O", 0.3808, 0.4104, 0.8103], ["Ho", 0.944, 0.2052, 0.861], ["O", 0.9981, 0.4893, 0.9619], ["O", 0.1627, 0.8292, 0.9616], ["Si", 0.602, 0.4697, 0.8712], ["Ho", 0.4777, 0.3153, 0.9395], ["O", 0.5136, 0.0087, 0.6551], ["Si", 0.494, 0.987, 0.9266], ["O", 0.9985, 0.5132, 0.6556], ["Ho", 0.2511, 0.4843, 0.6907], ["O", 0.7678, 0.6051, 0.8686], ["O", 0.4935, 0.503, 0.9619], ["Ho", 0.1617, 0.6587, 0.9316], ["O", 0.9491, 0.5388, 0.9043], ["O", 0.6628, 0.3448, 0.6585], ["O", 0.9687, 0.8318, 0.7502], ["Ho", 0.1754, 0.0061, 0.9304], ["O", 0.0689, 0.9819, 0.8045], ["O", 0.3107, 0.6239, 0.7355], ["O", 0.3024, 0.1054, 0.7655], ["Si", 0.4652, 0.2067, 0.7505], ["Ho", 0.83, 0.9928, 0.933], ["Ho", 0.8755, 0.7033, 0.9136], ["O", 0.8453, 0.012, 0.7507], ["O", 0.6547, 0.8334, 0.9629], ["Ho", 0.833, 0.3256, 0.9289], ["O", 0.8308, 0.6653, 0.9604], ["O", 0.8315, 0.187, 0.6579], ["O", 0.5449, 0.6021, 0.703], ["Si", 0.1613, 0.1511, 0.6776], ["O", 0.1624, 0.3042, 0.6554], ["O", 0.5407, 0.3478, 0.8445], ["Ho", 0.3825, 0.9467, 0.6929], ["O", 0.0677, 0.2618, 0.7583], ["Si", 0.818, 0.7095, 0.7332], ["O", 0.6677, 0.3248, 0.9615], ["Ho", 0.0272, 0.7997, 0.6859], ["O", 0.8334, 0.1664, 0.9628], ["O", 0.8108, 0.6781, 0.6563], ["O", 0.3517, 0.8837, 0.8056], ["Si", 0.5136, 0.9189, 0.8134], ["Ho", 0.5619, 0.1753, 0.8706], ["O", 0.3289, 0.6657, 0.9639], ["O", 0.7644, 0.3974, 0.811], ["O", 0.6696, 0.8216, 0.6565], ["Ho", 0.5361, 0.7505, 0.741], ["O", 0.9994, 0.2413, 0.9109], ["Ho", 0.2736, 0.8324, 0.86], ["O", 0.4214, 0.0814, 0.9133], ["O", 0.852, 0.9744, 0.8435], ["O", 0.0156, 0.1275, 0.699], ["O", 0.3213, 0.146, 0.9658], ["O", 0.0915, 0.6207, 0.7687], ["Si", 0.1676, 0.33, 0.9255], ["O", 0.5953, 0.8721, 0.7895], ["O", 0.6984, 0.6794, 0.7595], ["O", 0.0836, 0.4375, 0.8494], ["Ho", 0.0534, 0.9507, 0.8555], ["O", 0.696, 0.7797, 0.9071], ["O", 0.1927, 0.8404, 0.6553], ["Si", 0.6644, 0.6808, 0.6743], ["O", 0.8218, 0.2161, 0.7242], ["O", 0.557, 0.9123, 0.713], ["Ho", 0.828, 0.8884, 0.7924], ["O", 0.5699, 0.1937, 0.7759], ["O", 0.1618, 0.3306, 0.9621], ["Ho", 0.4985, 0.3584, 0.6917], ["O", 0.9778, 0.9469, 0.9019], ["O", 0.0361, 0.0065, 0.6543], ["O", 0.5156, 0.3767, 0.7499], ["O", 0.4957, 0.5374, 0.8765], ["O", 0.7965, 0.2851, 0.8707], ["O", 0.1857, 0.7767, 0.7195], ["Ho", 0.9239, 0.5103, 0.8525], ["O", 0.0723, 0.7477, 0.8353], ["O", 0.33, 0.6498, 0.6571], ["O", 0.1314, 0.8192, 0.8982]]}, "definitions": "The barrier for holes is the channel's valence edge less the insulator's, and that for electrons is the insulator's conduction edge less the channel's. By our own rule, the glass's valence edge passes over one filled level for every 20 anions, which in oxides usually puts it 0.2 to 0.7 eV under the highest, and with nitrogen can put it further. Its conduction edge passes over up to as many empty levels that are spread over fewer than ten atoms.", "run_times": ["r²SCAN and HSE06 on the channel's crystal in our DFT code (8 atoms): 8 s on 16 vCPUs (Intel Xeon).", "melt, quench and vibrations of the glass with PET-MAD, 6 runs (106 atoms): 1,112 to 1,254 s each on 4 vCPUs (Intel Xeon).", "r²SCAN relaxation of the glass in our DFT code, 6 runs (106 atoms): 149 to 570 s each on 16 vCPUs (Intel Xeon).", "levels of the glass in our DFT code, once with HSE06 and twice with dielectric-dependent PBE0, 6 runs (106 atoms): 219 to 555 s each on 16 vCPUs (AMD EPYC, Intel Xeon).", "melt and quench of the insulator on the channel with PET-MAD, 10 runs (278 atoms): 592 to 1,473 s each on 16 vCPUs (AMD EPYC, Intel Xeon).", "r²SCAN relaxation of the stack in our DFT code, 10 runs (374 atoms): 213 to 825 s each on 16 vCPUs (AMD EPYC, Intel Xeon)."]}